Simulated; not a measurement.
{"formula": "PtCr2O6", "space_group": "Pnnm", "property": "magnetocrystalline anisotropy and orbital moments", "method": {"name": "r²SCAN with spin–orbit coupling, by second variation with a local stand-in for r²SCAN's exchange–correlation kernel in the spins' response", "program": "dft", "known_error": "On 20 ferromagnetic metals in our tests, given their measured structures and orders, it had the measured easy direction for 15 and the anisotropy constant within a factor of two for 10, but another order can reverse its sign."}, "notes": ["The finest k-mesh has 1,728 points, with 110 empty bands and a smearing of 0.1 eV.", "An element's sites are numbered as they come in the structure.", "The remaining notes are on the crystal's structure and ground state.", "r²SCAN+U can choose the wrong magnetic order, or give one to a crystal that really has none."], "caution": "The crystal's structure or ground state is in some doubt; see the notes after the results.", "structure": {"cell": {"a": 4.461, "b": 5.151, "c": 8.176}, "sites": [["Pt", "2a", 0, 0, 0], ["Cr", "4f", 0, 0.5, 0.1859], ["O", "4g", 0.2011, 0.3438, 0], ["O", "8h", 0.2366, 0.8254, 0.1724]], "relaxed_in": "r²SCAN+U (U = 1 eV on Cr)", "starting_structure": "a calculated one from the Alexandria database"}, "values": {"anisotropy_constant_MJ_per_m3": null}, "ground_state": {"method": "r²SCAN+U", "program": "dft", "energy_above_hull_meV_per_atom": 63, "magnetic_order": "ferromagnetic"}, "notes_on_the_results": {"notes": ["None of the figures below is given as a value, since it is an oxide or a halide that comes out as a metal, which is often false and then spoils the anisotropy.", "Spin–orbit coupling is added to the collinear state by second variation. In r²SCAN the spin moments within atomic spheres are Pt −0.06, Cr 1.87, O1 −0.07, O2 −0.09 μB. This calculation leaves out the U, so its moments and gap differ from the ground state's. The net spin moment gives μ₀M = 0.50 T.", "The easiest direction comes out as a. Spins along b cost 0.290 meV per magnetic atom more, and along c, the hardest, 0.665. The barrier between the first two is K = 0.99 MJ/m³, to within about 0.03 from the k-points and their smearing.", "Orbital moments within atomic spheres, in second variation, with the spins along a and then along b, and positive where parallel to the atom's spin: Pt −0.011 and −0.013; Cr −0.033 and −0.039; O2 0.006 and 0.007 μB.", "The remaining notes are on the crystal's structure and ground state.", "The gap depends on the magnetic order: on the k-points of the final runs in r²SCAN+U, an order with opposed spins at +18.1 meV per Cr has a gap of about 0.6 eV, where the given order has none.", "The crystal comes out as a metal with its U, which suits insulators: a U favours moments, and an order of charges or orbitals that would open a gap can be missed."]}, "run_times": {"this_property": ["r²SCAN single point with force-theorem magnetic anisotropy, 2 runs (18 atoms, 216 k-points, spin-polarised): 52 s and 2.3 min (1,728-point k-mesh for the non-self-consistent bands) on 16 vCPUs (AMD EPYC).", "pymatgen, Ewald sums of magnetic dipoles: 1 s on 4 vCPUs (AMD EPYC).", "Together these used 51 vCPU-minutes."]}}